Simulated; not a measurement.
{"formula": "MnSc2CrO6", "space_group": "P2_1/c", "property": "phonon spectrum", "method": {"name": "harmonic phonons by finite displacements in r²SCAN+U", "program": "The DFT code for the forces and phonopy 4.13 for the interpolation, with our own scripts for the force constants and sums", "known_error": "In our tests of r²SCAN on magnetic insulators, mostly with a U, the highest optical frequency at Γ, without any longitudinal shift, was typically 1% from the measured one and at worst 35% (17 crystals), and the entropy, which lacks the spins' part, up to 22% too low (4)."}, "notes": ["The force constants are from frozen waves at 8 distinct wavevectors, on a superlattice that is at least 9 Å across.", "The LO–TO splitting is from Born charges and ε∞ found by perturbation theory with PBEsol+U, on the crystal as relaxed in PBEsol+U, with a U of 2.8 eV on Cr and 3.9 eV on Mn, so the longitudinal modes and the highest frequency are less sure than the rest.", "The optical frequencies at Γ are without the shift of the longitudinal modes.", "On a superlattice under 10 Å across the displacements may be off by 5% or more, since it has few of the long waves on which they rest.", "The sums over the modes are given whether or not the crystal survives to each temperature, and leave out anharmonicity, thermal expansion and the spins' part.", "An instability between the calculated wavevectors could be missed, as could a weak one to a uniform strain.", "The Debye temperature is that of a Debye spectrum with the same mean frequency, and can lie far from the usual one, which rests on the sound waves.", "The dispersion's lines are in the reciprocal axes of the conventional cell, and run from Γ up to the wave that doubles the primitive cell. A point with * is interpolated, which is least sure for the lowest branches, and can make a real mode imaginary. At ζ = 0 the longitudinal modes have their shift for that direction. On a superlattice under 10 Å across, a low mode with * can be off by half or more, as one was in our test of HfVGe.", "Wavevectors q are in the reciprocal axes of the conventional cell.", "The remaining notes are on the crystal's structure and ground state.", "In our tests on oxides, the gap in r²SCAN with a U missed measured ones by 0.5 eV on average, and was about as often too wide as too narrow.", "r²SCAN+U can choose the wrong magnetic order, or give one to a crystal that really has none."], "structure": {"cell": {"a": 4.953, "b": 5.276, "c": 9.461, "beta": 123.51}, "sites": [["Cr", "2a", 0, 0, 0], ["Mn", "2d", 0.5, 0, 0.5], ["Sc", "4e", 0.226, 0.068, 0.7566], ["O", "4e", 0.1123, 0.1982, 0.4147], ["O", "4e", 0.24, 0.7015, 0.4295], ["O", "4e", 0.382, 0.0728, 0.2322]], "relaxed_in": "r²SCAN+U (U = 1.7 eV on Mn and 1 eV on Cr)", "starting_structure": "a guess, made by putting other elements into a known structure and scaling its cell"}, "values": {"has_imaginary_modes": false, "highest_frequency_cm-1": 734, "optical_frequencies_at_gamma_cm-1": [129, 151, 174, 176, 177, 180, 189, 193, 212, 236, 238, 246, 249, 250, 255, 268, 294, 305, 307, 320, 321, 333, 336, 346, 360, 360, 362, 376, 385, 387, 403, 411, 421, 437, 443, 443, 473, 485, 487, 496, 500, 508, 517, 518, 528, 540, 563, 571, 573, 602, 606, 612, 613, 632, 636, 674, 684], "highest_longitudinal_frequency_at_gamma_cm-1": 732, "frequencies_at_zone_boundary_cm-1": {"q = (0, 0, 1/2)": [89, 89, 92, 92, 119, 119, 179, 179, 200, 200, 217, 217, 231, 231, 255, 255, 269, 269, 284, 284, 295, 295, 321, 321, 326, 326, 345, 345, 380, 380, 392, 392, 409, 409, 419, 419, 438, 438, 444, 444, 490, 490, 504, 504, 524, 524, 541, 541, 565, 565, 578, 578, 608, 608, 623, 623, 648, 648, 680, 680], "q = (1/2, 0, 1/2)": [100, 100, 133, 133, 149, 149, 168, 168, 204, 204, 215, 215, 233, 233, 258, 258, 260, 260, 267, 267, 295, 295, 315, 315, 337, 337, 349, 349, 364, 364, 378, 378, 401, 401, 406, 406, 444, 444, 450, 450, 475, 475, 501, 501, 509, 509, 518, 518, 527, 527, 582, 582, 603, 603, 647, 647, 672, 672, 729, 729], "q = (1/2, 1/2, 1/2)": [107, 107, 142, 142, 170, 170, 181, 181, 199, 199, 201, 201, 224, 224, 243, 243, 253, 253, 280, 280, 282, 282, 305, 305, 328, 328, 331, 331, 392, 392, 393, 393, 415, 415, 435, 435, 437, 437, 464, 464, 466, 466, 493, 493, 511, 511, 530, 530, 576, 576, 582, 582, 593, 593, 638, 638, 651, 651, 697, 697], "q = (1/2, 0, 0)": [119, 126, 138, 148, 150, 154, 176, 179, 180, 181, 188, 204, 236, 244, 249, 264, 265, 274, 292, 295, 297, 300, 303, 309, 315, 320, 324, 349, 353, 366, 381, 386, 398, 411, 412, 421, 430, 449, 454, 461, 474, 478, 489, 506, 511, 514, 514, 519, 520, 534, 572, 590, 600, 602, 635, 646, 678, 696, 707, 730], "q = (0, 1/2, 0)": [121, 121, 133, 133, 156, 156, 171, 171, 193, 193, 212, 212, 250, 250, 256, 256, 274, 274, 284, 284, 303, 303, 317, 317, 324, 324, 354, 354, 359, 359, 369, 369, 407, 407, 417, 417, 444, 444, 454, 454, 483, 483, 494, 494, 504, 504, 519, 519, 550, 550, 597, 597, 610, 610, 611, 611, 665, 665, 727, 727], "q = (0, 1/2, 1/2)": [122, 122, 130, 130, 150, 150, 164, 164, 207, 207, 222, 222, 253, 253, 262, 262, 282, 282, 290, 290, 302, 302, 305, 305, 330, 330, 340, 340, 359, 359, 380, 380, 402, 402, 413, 413, 440, 440, 459, 459, 477, 477, 492, 492, 512, 512, 520, 520, 548, 548, 594, 594, 607, 607, 611, 611, 683, 683, 713, 713], "q = (1/2, 1/2, 0)": [142, 142, 157, 157, 164, 164, 173, 173, 188, 188, 215, 215, 230, 230, 235, 235, 255, 255, 264, 264, 281, 281, 309, 309, 324, 324, 333, 333, 379, 379, 406, 406, 423, 423, 431, 431, 434, 434, 452, 452, 472, 472, 497, 497, 509, 509, 530, 530, 572, 572, 584, 584, 600, 600, 624, 624, 664, 664, 693, 693]}, "dispersion_cm-1": {"(ζ, 0, 0)": {"ζ = 0": [0, 0, 0, 129, 159, 174, 176, 177, 180, 189, 193, 212, 237, 238, 246, 249, 255, 267, 294, 295, 305, 307, 320, 321, 333, 337, 346, 360, 362, 376, 381, 385, 387, 403, 411, 425, 437, 443, 443, 485, 487, 494, 496, 500, 508, 517, 518, 540, 561, 571, 573, 588, 602, 612, 612, 613, 636, 674, 684, 717], "ζ = 1/4*": [73, 87, 106, 144, 148, 155, 174, 181, 194, 198, 213, 213, 222, 243, 244, 249, 249, 272, 273, 285, 287, 299, 309, 318, 327, 338, 353, 361, 371, 380, 382, 393, 399, 400, 406, 411, 434, 440, 445, 464, 482, 483, 500, 502, 511, 521, 524, 532, 535, 548, 575, 580, 598, 604, 622, 647, 664, 677, 699, 724], "ζ = 1/2": [119, 126, 138, 148, 150, 154, 176, 179, 180, 181, 188, 204, 236, 244, 249, 264, 265, 274, 292, 295, 297, 300, 303, 309, 315, 320, 324, 349, 353, 366, 381, 386, 398, 411, 412, 421, 430, 449, 454, 461, 474, 478, 489, 506, 511, 514, 514, 519, 520, 534, 572, 590, 600, 602, 635, 646, 678, 696, 707, 730]}, "(0, ζ, 0)": {"ζ = 0": [0, 0, 0, 130, 151, 174, 176, 177, 180, 189, 193, 216, 237, 238, 246, 249, 250, 268, 270, 294, 305, 307, 321, 329, 333, 336, 355, 360, 360, 362, 380, 385, 387, 403, 419, 421, 437, 443, 459, 473, 485, 489, 496, 500, 517, 518, 528, 540, 554, 563, 571, 600, 606, 609, 612, 613, 632, 674, 684, 732], "ζ = 1/4*": [71, 75, 134, 142, 147, 152, 169, 170, 198, 202, 209, 214, 229, 237, 241, 246, 256, 268, 280, 292, 294, 308, 317, 330, 339, 339, 344, 351, 364, 373, 381, 388, 393, 398, 408, 417, 441, 449, 459, 460, 481, 484, 490, 502, 510, 516, 522, 530, 548, 557, 582, 598, 602, 609, 609, 621, 648, 673, 703, 733], "ζ = 1/2": [121, 121, 133, 133, 156, 156, 171, 171, 193, 193, 212, 212, 250, 250, 256, 256, 274, 274, 284, 284, 303, 303, 317, 317, 324, 324, 354, 354, 359, 359, 369, 369, 407, 407, 417, 417, 444, 444, 454, 454, 483, 483, 494, 494, 504, 504, 519, 519, 550, 550, 597, 597, 610, 610, 611, 611, 665, 665, 727, 727]}, "(0, 0, ζ)": {"ζ = 0": [0, 0, 0, 129, 160, 174, 176, 177, 187, 189, 193, 212, 237, 238, 246, 249, 255, 262, 294, 302, 305, 307, 320, 321, 333, 341, 346, 360, 362, 365, 376, 385, 392, 410, 411, 437, 439, 443, 443, 485, 487, 487, 500, 508, 517, 518, 523, 540, 562, 571, 573, 602, 605, 612, 613, 627, 636, 641, 674, 684], "ζ = 1/4*": [45, 48, 66, 120, 135, 151, 177, 184, 188, 198, 203, 213, 237, 247, 251, 252, 259, 263, 289, 293, 294, 309, 312, 324, 326, 336, 344, 355, 371, 374, 386, 393, 394, 406, 413, 433, 438, 440, 443, 462, 488, 489, 505, 506, 521, 523, 531, 540, 560, 572, 574, 588, 606, 611, 618, 626, 643, 644, 676, 683], "ζ = 1/2": [89, 89, 92, 92, 119, 119, 179, 179, 200, 200, 217, 217, 231, 231, 255, 255, 269, 269, 284, 284, 295, 295, 321, 321, 326, 326, 345, 345, 380, 380, 392, 392, 409, 409, 419, 419, 438, 438, 444, 444, 490, 490, 504, 504, 524, 524, 541, 541, 565, 565, 578, 578, 608, 608, 623, 623, 648, 648, 680, 680]}}, "density_of_states": {"bin_width_cm-1": 40, "percent_of_modes": [0, 1, 3, 5, 8, 7, 9, 8, 7, 7, 8, 7, 8, 6, 5, 5, 4, 3, 1]}, "mean_frequency_cm-1": 384, "mean_frequency_by_element_cm-1": {"Mn": 284, "Sc": 272, "Cr": 321, "O": 448}, "debye_temperature_of_the_mean_frequency_K": 736, "widest_gap_cm-1": 0, "zero_point_energy_meV_per_atom": 71.4, "vibrational_free_energy_meV_per_atom": {"50 K": 71, "100 K": 71, "200 K": 64, "298 K": 51, "600 K": -24, "1000 K": -179}, "vibrational_entropy_J_per_K_mol_atoms": {"50 K": 0.5, "100 K": 2.7, "200 K": 9.5, "298 K": 16.0, "600 K": 30.8, "1000 K": 42.9}, "isochoric_heat_capacity_J_per_K_mol_atoms": {"50 K": 1.4, "100 K": 5.8, "200 K": 14.1, "298 K": 18.6, "600 K": 23.0, "1000 K": 24.2}, "isochoric_specific_heat_at_298_K_J_per_g_K": 0.634, "mean_on_site_force_constant_N_per_m": {"Mn": 338, "Sc": 234, "Cr": 369, "O": 211}, "rms_displacement_along_one_axis_at_298_K_Å": {"Mn": 0.064, "Sc": 0.066, "Cr": 0.055, "O": 0.073}, "rms_displacement_along_one_axis_at_0_K_Å": {"Mn": 0.038, "Sc": 0.041, "Cr": 0.035, "O": 0.053}, "rms_displacement_by_axis_at_298_K_Å": {"Mn": {"a": 0.062, "b": 0.052, "c": 0.08}, "Sc": {"a": 0.064, "b": 0.059, "c": 0.07}, "Cr": {"a": 0.054, "b": 0.053, "c": 0.057}, "O": {"a": 0.071, "b": 0.068, "c": 0.077}}}, "ground_state": {"method": "r²SCAN+U", "program": "dft", "energy_above_hull_meV_per_atom": 39, "magnetic_order": "antiferromagnetic"}, "notes_on_the_results": {"notes": ["The zone's boundary is listed only where a wave doubles the cell. The softest mode there has 32% of its kinetic energy on O, 30% on Sc, 22% on Mn and 16% on Cr, and moves the atoms mostly along a.", "The spectrum has no gap wider than 6 cm⁻¹.", "The forces are those of its calculated antiferromagnetic order at 0 K."]}, "run_times": {"this_property": ["r²SCAN+U single point, 145 runs (spin-polarised): from 27 s (20 atoms, 128 k-points) to 3.3 min (40 atoms, 64 k-points) on 16 vCPUs, summing to 3.2 h.", "PBEsol+U single point, 4 runs (20 atoms, spin-polarised): from 10 s (24 k-points, light settings) to 14 s (48 k-points) on 4 vCPUs, summing to 48 s.", "PBEsol+U single point (20 atoms, 200 k-points, spin-polarised): 16 s on 16 vCPUs (AMD EPYC).", "PBEsol+U search for the lowest filling of the orbitals, 2 runs (20 atoms, 12 k-points, spin-polarised, light settings): 8 to 10 s each on 4 vCPUs.", "PBEsol+U relaxation (20 atoms, 48 k-points, spin-polarised, 6 steps): 25 s on 16 vCPUs (Intel Xeon).", "PBEsol+U single point with band energies, 3 runs (20 atoms, 200 k-points, spin-polarised): from 26 s (bands at 15 k-points) to 50 s (bands at 29 k-points) on 16 vCPUs, summing to 1.8 min.", "PBEsol+U DFPT permittivity and Born charges with their ground state (20 atoms, 120 k-points, further k-points of its own for the field's response, spin-polarised): 1.7 min on 16 vCPUs (Intel Xeon).", "phonopy, phonon spectrum and thermal properties from given force constants (20 atoms): 5 s on 4 vCPUs (AMD EPYC).", "phonopy, phonon density of states from given force constants (20 atoms): 3 s on 4 vCPUs (AMD EPYC).", "phonopy, phonon dispersion from given force constants (20 atoms): 1 s on 4 vCPUs (AMD EPYC).", "Together these used 53 vCPU-hours."]}}